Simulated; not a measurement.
{"series": "Films of VB2 (space group P6/mmm) with diffuse faces", "what_changes": "the face and the current's direction", "about": "These values are gathered from the members' own records, and the series may have further members that aren't given here. A pair of members is compared in the methods that have both. The methods disagree on it if two put it in opposite orders, each by more than any stated margin, and it's otherwise too close to tell if one is within that margin. Signs are counted likewise. A percentage is null where the mean size is within the margin. Agreement between methods doesn't show that they're right.", "quantities": [{"quantity": "the resistivity at 10 nm and 295 K, in µΩ cm", "methods_and_checks": ["Plane-wave PAW DFT, on perfect crystals, each at its functional's own 0 K lattice. Each film or square line is a flawless single crystal at 295 K, with the bulk's bands, and with walls that are assumed to scatter every electron diffusely. Grain boundaries, liners, surface states and confinement are left out, so the narrowest widths only show that model's limit. It's solved in the relaxation-time approximation, in which each state takes the transport time of the nearest patch of the Fermi surface in the bulk's full Boltzmann solution for scattering by phonons. A mean is over 192 evenly spread orientations, as for long grains in series. This model passed its lab check on elemental metals' films. With diffuse faces the main method differed from 16 measured rises in resistivity of thin single-crystal films, of 6 elemental metals and nearly all from one laboratory, by 39% on average (12 too low), where our limit for passing is 50%, and gave about half of the one magnet's. It differed from 12 less certain values by a factor of 1.5 on average. An earlier study of this model missed a stricter limit on more films. Lines are unchecked. No compound has a firm check. The indices count a conventional cell whose a, b and c are 2.99, 2.99 and 3.01 Å."], "members": [{"member": "(0001), with the current along [11-20]", "r²SCAN": 14.0, "PBEsol": 12.5, "RPBE": 14.3}, {"member": "(0001), with the current at right angles to [11-20]", "r²SCAN": 14.0, "PBEsol": 12.5, "RPBE": 14.3}, {"member": "(10-10), with the current along [-12-10]", "r²SCAN": 12.4, "PBEsol": 11.3, "RPBE": 13.0}, {"member": "(10-10), with the current at right angles to [-12-10]", "r²SCAN": 9.21, "PBEsol": 8.97, "RPBE": 10.1}, {"member": "(11-20), with the current along [0001]", "r²SCAN": 9.26, "PBEsol": 9.02, "RPBE": 10.1}, {"member": "(11-20), with the current at right angles to [0001]", "r²SCAN": 12.5, "PBEsol": 11.4, "RPBE": 13.1}, {"member": "(10-11), with the current along [-12-10]", "r²SCAN": 13.0, "PBEsol": 11.8, "RPBE": 13.5}, {"member": "(10-11), with the current at right angles to [-12-10]", "r²SCAN": 10.2, "PBEsol": 9.69, "RPBE": 10.9}], "agreement": {"margin": 0.1, "all methods": {"on_each_member's_sign": {"agree": 8, "disagree": 0}, "on_each_pair's_order": {"agree": 25, "disagree": 0, "too_close_to_tell": 3}}, "PBEsol against r²SCAN": {"on_each_member's_sign": {"agree": 8, "disagree": 0}, "on_each_pair's_order": {"agree": 25, "disagree": 0, "too_close_to_tell": 3}, "mean_difference": -0.924, "mean_absolute_difference_as_percent_of_the_mean_size": 7.8, "mean_absolute_difference_in_changes_between_members_as_percent_of_their_mean_size": 26.2}, "RPBE against r²SCAN": {"on_each_member's_sign": {"agree": 8, "disagree": 0}, "on_each_pair's_order": {"agree": 25, "disagree": 0, "too_close_to_tell": 3}, "mean_difference": 0.591, "mean_absolute_difference_as_percent_of_the_mean_size": 5.0, "mean_absolute_difference_in_changes_between_members_as_percent_of_their_mean_size": 11.3}}}]}